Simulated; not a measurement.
{"formula": "Ti5VAu2", "space_group": "P-4m2", "property": "magnetic ground state among collinear orders", "method": {"name": "r²SCAN", "program": "dft", "known_error": "On metals of V to Ni other than oxides and halides in our tests, it told rightly whether a magnet has a net moment or is an antiferromagnet in 82 of 96, made strong magnets' net moments 14% too large on average, and gave moments to 13 of 22 that have no magnetic order. Its competing phases and elements may have used any of our builds. Put on one zero, their energies agreed within 0.13 meV per atom in nine of ten, but about one magnetic run in fifty ended in another state."}, "notes": ["The moments are spins alone, and a site's is that within a sphere whose radius is about 0.4 of its atom's shortest bond.", "A label such as Ti1 counts that element's sites, in the structure's order.", "The values with spin–orbit coupling rest on a further run, with no atom moved and the spins started along c. All the others leave it out.", "Plain r²SCAN's moments in the antiferromagnetic metals that we tested were about right where the measured ones are large, but 1 to 2 μB too high where those are about 2 μB or less. Plain r²SCAN also gives moments, small or large, to many metals that have no magnetic order."], "caution": "Some of these results are doubtful; see the notes after them.", "structure": {"cell": {"a": 5.044, "c": 5.088}, "sites": [["Ti", "1a", 0, 0, 0], ["Ti", "4k", 0.2473, 0.5, 0.258], ["V", "1d", 0, 0, 0.5], ["Au", "2g", 0, 0.5, 0.7579]], "relaxed_in": "r²SCAN", "starting_structure": "a calculated one from the Open Quantum Materials Database"}, "values": {"magnetic_order": "antiferromagnetic", "kind_of_order_is_decided_in_this_method": true, "net_moment_μB_per_formula_unit": 0.0, "site_moments_μB": {"Ti1": [0.13, -0.13], "Ti2": [0.27, -0.27, 0.0], "V": [1.63, -1.63]}, "with_spin_orbit": {"sizes_of_spin_moments_μB": {"Ti": {"from": 0.0, "to": 0.27}, "V": 1.63}}, "without_it_on_the_same_k_points": {"sizes_of_spin_moments_μB": {"Ti": {"from": 0.0, "to": 0.28}, "V": 1.64}}, "list_of_orders": [{"order": "the ground state's order (spins opposed in half of the V–V pairs at 5.05 Å and all at 5.07 Å)", "energy_meV_per_magnetic_atom": -54}, {"order": "spins opposed in none of the V–V pairs at 5.05 Å and all at 5.07 Å", "energy_meV_per_magnetic_atom": -52}, {"order": "spins opposed in all of the V–V pairs at 5.05 Å and all at 5.07 Å", "energy_meV_per_magnetic_atom": -14.4}, {"order": "parallel spins", "energy_meV_per_magnetic_atom": 0}]}, "ground_state": {"method": "r²SCAN", "program": "dft", "energy_above_hull_meV_per_atom": 0}, "notes_on_the_results": {"notes": ["By their coarse meshes of k-points, the list's energies can be several meV off.", "Spins are opposed in half of the V–V pairs at 5.04 Å and in all at 5.09 Å. The spins form alternating (101) layers, 3.6 Å apart.", "This is the lowest state found from seven collinear starts. The list's distances and energies, per V, are from rougher runs with fewer k-points, on the structure relaxed from parallel spins. With the two compared states relaxed and with the full k-points, this state lies 59 meV per V below parallel spins. The list leaves out further states, from +16.3 up."]}}